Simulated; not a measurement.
{"formula": "KGd(CO3)F2", "space_group": "Fddd", "property": "band gap and magnetic moments under pressure", "method": {"name": "r²SCAN, from cells of slightly less and more volume with the shape and atoms relaxed, at 0 K", "program": "dft", "known_error": "In our tests of r²SCAN on nine mostly stiff crystals without moments, the gap's dE/d ln V was on average 1.0 eV from the measured one and its dE/dP 7 meV per GPa, though a soft crystal's error per GPa can be many times that, and those tests say nothing of a magnet's slopes."}, "notes": ["The remaining notes are on the crystal's structure and ground state.", "The gap in r²SCAN is typically 20 to 30% too narrow, by our tests.", "r²SCAN can choose the wrong magnetic order, or give one to a crystal that really has none."], "caution": "Some of these results are doubtful; see the notes after them.", "values": {"gap_slope_with_pressure_meV_per_GPa": 67.2, "gap_slope_with_log_volume_eV": -5.2, "least_direct_gap_slope_with_log_volume_eV": -5.49, "log_moment_slope_with_log_volume": 0.01, "hydrostatic_bulk_modulus_GPa": 77.3}, "structure": {"origin_choice": 2, "cell": {"a": 6.992, "b": 11.133, "c": 21.879}, "sites": [["K", "16g", 0.125, 0.125, 0.0428], ["Gd", "16f", 0.125, 0.4423, 0.125], ["C", "16g", 0.125, 0.125, 0.503], ["O", "16g", 0.125, 0.125, 0.5625], ["O", "32h", 0.035, 0.3755, 0.0255], ["F", "32h", 0.0605, 0.0197, 0.8909]], "relaxed_in": "r²SCAN", "starting_structure": "a measured one from the Crystallography Open Database"}, "ground_state": {"method": "r²SCAN", "program": "dft", "energy_above_hull_meV_per_atom": 0, "band_gap_eV": 4.44, "magnetic_order": "ferromagnetic", "kind_of_order_is_decided_in_this_method": false}, "notes_on_the_results": {"notes": ["With 2% less and more volume (steps of 0.02 in ln V), and the shape and atoms relaxed, in the same magnetic order, the pressure changes by +1.62 and −1.47 GPa, which is a bulk modulus of 77.3 GPa. Each 1% of volume changes a by 0.23%, b by 0.57% and c by 0.20%.", "The r²SCAN gap changes by +102 meV when squeezed and by −106 meV when stretched, so dE/d ln V is −5.20 eV and dE/dP is 67.2 meV per GPa.", "The least direct gap changes by +108 meV when squeezed and by −111 meV when stretched, so its dE/d ln V is −5.49 eV and its dE/dP is 70.9 meV per GPa.", "The integral of the spin density's size, which is 0.88 μB per atom, changes by −0.02% when squeezed and by +0.02% when stretched, so d ln m/d ln V is 0.01. The net moment doesn't change.", "Its elastic constants didn't settle whether the structure is mechanically stable, and these results are for it with its symmetry kept.", "The remaining notes are on the crystal's structure and ground state.", "The magnetic order is undecided, since the lowest states are too close to rank with confidence.", "The gap depends on the order: in r²SCAN and on the same k-points, another state, with opposed spins and no net moment, has a gap that is 0.11 eV wider."]}, "run_times": {"this_property": ["r²SCAN relaxation in a fixed cell, 6 runs (32 atoms, 96 k-points, spin-polarised): from 42 s (1 step) to 95 s (6 steps) on 16 vCPUs (AMD EPYC), summing to 7.0 min.", "r²SCAN single point with band energies, 3 runs (32 atoms, 96 k-points, bands at 25 k-points, spin-polarised): 31 to 37 s each on 16 vCPUs (AMD EPYC), summing to 1.7 min.", "Together these used 2.3 vCPU-hours."]}}